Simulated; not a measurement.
{"formula": "ErFe2Si2", "space_group": "I4/mmm", "property": "relaxed structure and formation energy", "method": {"name": "r²SCAN", "program": "our DFT code", "known_error": "On magnetic metals in our tests, it missed measured formation enthalpies by 0.08 eV per atom and volumes by 2% on average. Its competing phases and elements may have used one too. Put on one zero, their energies agreed within 0.13 meV per atom in nine of ten, but about one magnetic run in fifty ended in another state."}, "notes": ["A learned potential took the relaxation's first steps, and DFT finished it. No distortion of lower symmetry was looked for, except any that an order of spins or orbitals brings, so the crystal may be unstable against one.", "The hull is built from a list of measured and predicted phases of these elements, in the same method. Most of those were relaxed by a learned potential and then loosely by DFT, which in a few left the potential's cell as it was.", "The states at the Fermi level are averaged over about 0.1 eV.", "The formation energy is relative to hcp Er (taken without spin, though weak 5d moments would lower it by about 20 meV per atom), ferromagnetic bcc Fe and diamond Si.", "Our list of phases has no other structure of this formula, so none was compared.", "Er is calculated as trivalent, with its 4f electrons held in the core, so their moment and levels are left out. Its PAW file is pslibrary's, regenerated with an added f projector that was set by agreement with VASP.", "Holding 4f in the core leaves false steps in formation energy from one lanthanide to the next. The energy above the hull mostly cancels these steps. r²SCAN puts the magnetic metals Cr, Fe and Co too low in energy beside many of their compounds, so one that has been made can seem unstable, most of all where that element is among its competing phases. In our tests, the formation energies of CoSb, Co₂P, Zr₂Co, HfCo₂, FeGe, FeSi and Cr₃Si lay about 0.1 to 0.2 eV per atom above measured ones, but those of Pt's alloys with Cr or Fe (CrPt₃, FePt, FePt₃ and Fe₃Pt) lay about as far below. A frozen 4f shell overstates the lanthanides' contraction. In our r²SCAN tests against measured cells, insulators' volumes were typically 2% too large with Pr or Nd and 1 to 2% too small with Dy to Tm, against 0.5% too large with Y, La or Lu.", "r²SCAN can give a metal moments that are too large, or that the real one lacks, and can choose the wrong order."], "structure": {"cell": {"a": 3.83, "c": 10.421}, "sites": [["Er", "2a", 0, 0, 0], ["Fe", "4d", 0, 0.5, 0.25], ["Si", "4e", 0, 0, 0.3867]], "relaxed_in": "r²SCAN", "before_relaxation": {"source": "a calculated one from the Materials Project", "space_group": "I4/mmm", "cell": {"a": 3.861, "c": 9.793}, "sites": [["Er", "2a", 0, 0, 0], ["Fe", "4d", 0, 0.5, 0.25], ["Si", "4e", 0, 0, 0.3727]]}}, "values": {"formation_energy_eV_per_atom": -0.588, "energy_above_hull_meV_per_atom": 0, "band_gap_eV": 0.0, "states_at_fermi_level_per_eV_per_atom": 0.28, "unenhanced_sommerfeld_coefficient_mJ_per_K2_per_mol_of_atoms": 0.66, "density_g_per_cm3": 7.28, "volume_Å3_per_atom": 15.28, "magnetic_order_without_4f_moments": "ferromagnetic", "kind_of_order_is_decided_in_this_method": true, "net_moment_without_4f_moments_μB_per_formula_unit": 4.98, "dimensions_of_bonding": 3, "is_polar": false, "nearest_neighbours_Å": {"Si–Si": 2.36, "Fe–Si": 2.39, "Er–Si": 2.95}, "neighbours": {"Er": "8 Si at 2.95 Å and 8 Fe at 3.23 Å", "Fe": "4 Si at 2.39 Å, 4 Fe at 2.71 Å and 4 Er at 3.23 Å", "Si": "1 Si at 2.36 Å, 4 Fe at 2.39 Å and 4 Er at 2.95 Å"}, "shortest_distances_of_other_pairs_Å": {"Er–Er": 3.83}, "lowest_mixture_of_other_formulas": [{"formula": "ErFe3Si2", "space_group": "P6/mmm", "share_of_atoms": 0.6, "formation_energy_eV_per_atom": -0.479, "structure_is_by_analogy": true}, {"formula": "ErFeSi2", "space_group": "P2_1/m", "share_of_atoms": 0.4, "formation_energy_eV_per_atom": -0.629, "structure_is_by_analogy": true}], "energy_above_that_mixture_meV_per_atom": -49}, "run_times": {"relaxation_and_ground_state": ["The learned potential PET-OMat, first guess at the structure, which DFT may not use (5 atoms): 11 s on 4 vCPUs (AMD EPYC).", "Our DFT code, r²SCAN single point, 18 runs: from 4 s (5 atoms, 128 k-points, spin-polarised) to 19 s (10 atoms, 256 k-points, spin-polarised, light settings) on 4 vCPUs (AMD EPYC), summing to 3.4 min.", "Our DFT code, r²SCAN single point, 5 runs (spin-polarised): from 8 s (10 atoms, 288 k-points, light settings) to 17 s (10 atoms, 640 k-points) on 16 vCPUs (AMD EPYC), summing to 65 s.", "Our DFT code, r²SCAN relaxation, 2 runs (5 atoms, 512 k-points, spin-polarised): 13 s (7 steps) and 20 s (6 steps) on 4 vCPUs (AMD EPYC).", "Our DFT code, r²SCAN relaxation, 3 runs (10 atoms, 256 k-points, spin-polarised): from 11 s (8 steps) to 17 s (7 steps) on 16 vCPUs (AMD EPYC), summing to 40 s.", "Our DFT code, r²SCAN single point, 3 runs (spin-polarised, light settings): from 20 s (5 atoms, 576 k-points) to 29 s (10 atoms, 288 k-points) on 4 vCPUs (AMD EPYC), summing to 74 s.", "Our DFT code, r²SCAN relaxation (5 atoms, 512 k-points, spin-polarised, 9 steps): 3.4 min on 4 vCPUs (AMD EPYC).", "Our DFT code, r²SCAN single point with band energies (5 atoms, 1,125 k-points, bands at 284 k-points, spin-polarised): 12 s on 16 vCPUs (AMD EPYC).", "Together these used 66 vCPU-minutes."]}}